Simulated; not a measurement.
{"property": "formation energy and charge levels of a defect in a 2D semiconductor or insulator", "host": "monolayer phosphorene (black phosphorus)", "formula": "P", "defect": "Cl on a site of P", "symbol": "Cl_P", "series": ["Atoms on a site of P, in monolayer phosphorene, with what is put in changing", "Monolayers with Cl on the site of an atom, with the host changing"], "method": "Plane-wave PAW DFT in our DFT code, on a free-standing monolayer that repeats only in its plane, with no symmetry and no vibrations. r²SCAN+rVV10 made 90 rough relaxations in a cell of 48 sites at one k-point, from different sites, remade bonds, random moves and net spins, and from the lowest neutral shapes among 120 relaxations in the learned potential PET-MAD and in another. r²SCAN+rVV10 relaxed the lowest few at each charge in the main cell of 144 sites at Γ, and HSE06, which has no dispersion here, relaxed the lowest few of those, and each charge's shape at the next. r²SCAN+rVV10 also tried HSE06's lowest. rev-vdW-DF2 relaxed only r²SCAN+rVV10's lowest, or failing that HSE06's. Each of these three functionals has its own lattice, which is held. Forces were brought under 0.025 eV/Å. The charges from −2 to +2 were tried. The screened hybrid is a single point on HSE06's structure. It is r²SCAN with a share of exact exchange that follows the sheet's calculated screening, from 7% at short range to 100% at long range. Spin–orbit coupling is only in the values that name it, which are single points with any moment along the normal. Each listed charge's lowest state in the main cell was tested by our DFT code's search for lower electronic states. A charged cell is corrected to a lone defect by our own form of the dielectric-slab correction (after Komsa and others, Phys. Rev. X 4, 031044), with r²SCAN+rVV10's static polarisabilities and the far atoms' potentials.", "lab_check_and_known_error": "This kind missed its lab check for levels, sites and ionisation energies, and passed it for the type of doping. The levels were measured by tunnelling in Mo and W dichalcogenides on substrates, while these sheets are free, and are themselves uncertain by 0.1 to 0.35 eV. With spin–orbit shifts added, HSE06's one-electron levels missed 21 measured depths by 0.30 eV on average (14% of the gap, against a mark of 10%), mostly by being shallower, and ordered 87% of clearly different pairs rightly. Its charge transition levels missed 12 by 0.29 eV (15%), the screened hybrid's by 0.27 (14%), and both ordered only 55% rightly. HSE06 had the measured type of doping in 24 of 26 cases, and the site, shape or spin in 10 of 14, some of them measured on thicker crystals, and two hosts' ionisation energies missed by 3% on average. Before doubtful measurements were set aside those were 25 of 29, 10 of 15 and, for three hosts, 6%. No formation energy was checked against a measurement. In r²SCAN+rVV10, and mostly in Mo and W dichalcogenides, a cell about twice as large moved formation energies and levels by 0.02 eV on average (under 1% of the mean energy or gap), though a shallow carrier's can move by 0.2. In that functional VASP repeated 49 formation energies to 0.02 eV on average (0.7% of their mean size), and 99 levels to under 0.01 eV (0.3% of the gap). In 59 cases from across this kind, a search with three times the starts found an HSE06 state that was over 0.1 eV lower (4% of a typical gap) at 10 of 195 charges, by up to 0.85 eV, though at none in a Mo or W dichalcogenide.", "definitions": "A defect counts as named while its guests stay near their sites and no other atom leaves its own by most of a bond. Other defects of the same atoms, such as swaps, weren't searched in full. Charge transition levels are thermodynamic, between the lowest shapes and spins found at each charge, and include the weakly screened energy of charging a sheet in vacuum. Of the band gaps, only the screened hybrid's and G₀W₀'s have that energy too, so a level just beyond another method's edge (a negative depth) can be inside a free sheet's gap. The screened hybrid's depths can be a few tenths of an eV too large, as its gap is mostly wider than G₀W₀'s and lacks spin–orbit coupling. A substrate or a dielectric would narrow the gap, and make donors and acceptors shallower. A carrier spreads over the cell if its mean weight on the outer half of the atoms is over 60% of that on all. A charge that is only such a carrier isn't counted, and a method that doesn't hold a charge has no value for its levels. A defect that is positive at mid-gap acts as a donor, and one that is negative as an acceptor, while a neutral one may still be a deep trap. There two charges are given where a level lies within 0.1 eV, and a neutral defect's spread carrier counts as given up. The screening length is 2π times the in-plane polarisability. One-electron levels are Kohn–Sham eigenvalues above that method's valence band, aligned by the far atoms with no charge correction. They're among the ten bands on either side of the last filled one, less those that spread over the cell. Without spin or spin–orbit coupling each holds two electrons. HSE06's solid reservoirs have r²SCAN+rVV10's cells, which are scaled to its own minimum unless they hold layers, chains or molecules. In a limit that is rich in one of the host's elements, the monolayer sets the other's, and no further compound is considered. A method in which the monolayer is unstable against its elements has no such limits. Heights count from the bent sheet, and nearest atoms are in Å from the defect's middle, with z along the normal. Moments are Hirshfeld's. A small v is a vacancy.", "notes": ["In r²SCAN+rVV10 the level to the charge +2 lies well inside the valence band, and isn't listed.", "At the charge +1, r²SCAN+rVV10 didn't hold a further hole at the defect.", "In HSE06 the level to the charge -2 lies well inside the conduction band, and isn't listed."], "host_values": {"lattice_constants_Å": {"HSE06": [3.284, 4.583], "r²SCAN+rVV10": [3.288, 4.587], "rev-vdW-DF2": [3.309, 4.541]}, "bonds_in_HSE06_Å": {"P–P": [2.2, 2.23]}, "band_gap_eV": {"HSE06": 1.6, "screened hybrid": 2.15, "r²SCAN+rVV10": 1.03, "rev-vdW-DF2": 0.78, "r²SCAN+rVV10 with spin–orbit coupling": 1.03, "G₀W₀ from r²SCAN, on HSE06's structure": 2.18}, "valence_band_from_the_vacuum_eV": {"HSE06": -5.46, "screened hybrid": -5.76, "r²SCAN+rVV10": -5.2, "rev-vdW-DF2": -5.16, "r²SCAN+rVV10 with spin–orbit coupling": -5.2}, "static_screening_length_in_r²SCAN+rVV10_Å": 32.4}, "formation_energy_when_neutral_eV": {"caution": "Some of these results are doubtful; see the notes after them.", "from Cl₂ gas and black P": {"HSE06": 0.55, "r²SCAN+rVV10": 0.34, "rev-vdW-DF2": 0.19}, "with P from the monolayer itself": {"HSE06": 0.56, "r²SCAN+rVV10": 0.44, "rev-vdW-DF2": 0.29}, "notes_on_the_results": {"caution": ["The defect bends or strains the whole cell, so its energies depend on the cell's size, and a substrate would change them."]}}, "charge_with_the_Fermi_level_at_mid_gap": {"HSE06": "0", "screened hybrid": "0", "r²SCAN+rVV10": "0", "rev-vdW-DF2": "0"}, "charges_stable_within_the_gap": {"HSE06": [0], "screened hybrid": [0, -1]}, "charge_transition_levels": [{"transition": "(0/-1)", "from_the_vacuum_eV": {"HSE06": -3.64, "screened hybrid": -3.83, "r²SCAN+rVV10": -3.9, "rev-vdW-DF2": -3.94, "r²SCAN+rVV10 with spin–orbit coupling": -3.9}, "above_the_valence_band_eV": {"HSE06": 1.82, "screened hybrid": 1.93, "r²SCAN+rVV10": 1.29, "rev-vdW-DF2": 1.22, "r²SCAN+rVV10 with spin–orbit coupling": 1.29}, "below_the_conduction_band_eV": {"HSE06": -0.23, "screened hybrid": 0.22, "r²SCAN+rVV10": -0.26, "rev-vdW-DF2": -0.44, "r²SCAN+rVV10 with spin–orbit coupling": -0.26}}], "agreement_of_the_methods": "HSE06, r²SCAN+rVV10 and rev-vdW-DF2 agree on the sign of the formation energy from the elements, and span 0.36 eV, or 65% of the largest. HSE06, screened hybrid, r²SCAN+rVV10 and rev-vdW-DF2 agree on its charge at mid-gap. From the vacuum, the 4 functionals' (0/-1) levels span 0.30 eV, or 19% of HSE06's gap.", "states": [{"charge": 0, "method": "HSE06", "net_spin_μB": 0, "structure": "One P lies 0.67 Å inwards and 0.75 Å sideways from a site of P, with 3 P at 2.21, 2.25 and 2.32 Å. One Cl lies 1.67 Å outwards and 1.02 Å sideways from a site of P, with 1 P at 2.06 Å. From it, that site's other neighbours are 1 P at 4.42 Å. Those two sites are 2.20 Å apart, in one plane of atoms. The sheet bends by 0.6 Å across the cell.", "Bader_charges_e": ["P +0.01", "Cl -0.57"], "one_electron_levels_in_the_gap_eV": {"HSE06": [], "r²SCAN+rVV10 with spin–orbit coupling": []}, "nearest_atoms": ["P -0.71 0.04 0.38", "Cl 1.21 0.03 2.94", "P 2.67 1.04 1.89", "P -2.64 -1.00 0.63", "P -0.96 1.57 -1.25", "P 0.28 -1.43 -1.13", "P 2.19 1.38 -0.32", "P 2.07 -2.70 -0.76", "P -4.18 0.57 0.85", "P 4.01 -0.68 1.49", "P -2.82 -1.81 -1.43", "P 0.72 2.95 -0.78", "P 2.09 -3.81 1.18"], "next_states_found": [{"higher_by_eV": {"HSE06": 0.55}, "net_spin_μB": 0, "structure": "One P lies 0.45 Å inwards and 1.09 Å sideways from a site of P, with 1 Cl at 2.10 Å and 4 P at 2.31 (×2), 2.47 and 2.49 Å. One Cl lies 1.64 Å outwards and 1.06 Å sideways from a site of P, with 1 P at 2.10 Å. A site of P is empty, and around it P–P is 3.52 Å, against 3.50 Å in the perfect sheet. Those two sites are 2.20 Å apart, in one plane of atoms."}]}, {"charge": -1, "method": "HSE06", "net_spin_μB": 1, "structure": "One P lies 0.32 Å inwards and 0.93 Å sideways from a site of P, with 1 Cl at 2.18 Å and 2 P at 2.27 and 2.34 Å. One Cl lies 1.54 Å outwards and 0.28 Å sideways from a site of P, with 1 P at 2.18 Å. A site of P is empty, and around it P–P is 3.78 Å, against 3.50 Å in the perfect sheet. Those two sites are 2.20 Å apart, in one plane of atoms. The sheet bends by 0.2 Å across the cell.", "largest_moments_μB": ["P 0.24", "P 0.16", "P 0.12", "Cl 0.10"], "Bader_charges_e": ["P +0.47", "Cl -0.53"], "one_electron_levels_in_the_gap_eV": {"HSE06": ["0.16: up, filled, 99% on P", "0.61: up, filled, 93% on P, 7% on Cl", "0.36: down, filled, 98% on P", "1.37: down, empty, 93% on P, 7% on Cl"], "r²SCAN+rVV10 with spin–orbit coupling": ["0.10: filled", "0.21: filled", "0.47: filled", "0.88: empty"]}, "charge_correction_eV": 0.62, "nearest_atoms": ["P -0.20 -0.07 0.62", "Cl -0.66 0.89 2.52", "P -0.63 1.40 -1.05", "P 2.40 0.82 0.98", "P -2.32 -1.05 0.76", "P 0.66 -1.66 -1.27", "P 4.00 -0.70 1.00", "P -3.94 0.47 0.94", "P -2.29 2.82 -0.91", "P 2.37 -3.00 -1.07"]}], "lowest_neutral_shapes_of_the_search": [{"method": "r²SCAN+rVV10, roughly, in the small cell", "above_the_lowest_eV": 0.0, "net_spin_μB": 0, "structure": "One P lies 0.70 Å inwards and 0.73 Å sideways from a site of P, with 3 P at 2.19, 2.26 and 2.34 Å. One Cl lies 1.59 Å outwards and 1.01 Å sideways from a site of P, with 1 P at 2.07 Å. From it, that site's other neighbours are 1 P at 4.32 Å. Those two sites are 2.20 Å apart, in one plane of atoms. The sheet bends by 0.4 Å across the cell."}, {"method": "r²SCAN+rVV10, roughly, in the small cell", "above_the_lowest_eV": 0.52, "net_spin_μB": 0, "structure": "One P lies 0.44 Å inwards and 0.94 Å sideways from a site of P, with 1 Cl at 2.12 Å and 3 P at 2.28, 2.41 and 2.43 Å. One Cl lies 1.55 Å outwards and 0.39 Å sideways from a site of P, with 1 P at 2.12 Å. A site of P is empty, and around it P–P is 3.64 Å, against 3.51 Å in the perfect sheet. Those two sites are 2.20 Å apart, in one plane of atoms."}, {"method": "r²SCAN+rVV10, roughly, in the small cell", "above_the_lowest_eV": 1.06, "net_spin_μB": 0, "structure": "One Cl lies 0.48 Å outwards and 0.89 Å sideways from a site of P, with 1 P at 2.12 Å. From it, that site's other neighbours are 2 P at 3.24 Å. The sheet bends by 0.2 Å across the cell."}, {"method": "r²SCAN+rVV10, roughly, in the small cell", "above_the_lowest_eV": 1.26, "net_spin_μB": 0, "structure": "One Cl lies 0.81 Å inwards and 0.23 Å sideways from a site of P, with 1 P at 2.12 Å. From it, that site's other neighbours are 2 P at 2.92 Å. The sheet bends by 0.2 Å across the cell."}], "run_times": ["r²SCAN+rVV10 single point in our DFT code (48 atoms): 12 s on 4 vCPUs (AMD EPYC).", "r²SCAN+rVV10 rough relaxations of the search, up to eight in turn, in our DFT code, 18 runs (48 atoms): 43 to 911 s each on 4 vCPUs (AMD EPYC, Intel Xeon).", "relaxations with a learned potential, and not DFT (48 atoms): 7 s on one shared H100.", "relaxations with the learned potential PET-MAD, and not DFT (48 atoms): 154 s on 16 vCPUs (AMD EPYC).", "r²SCAN+rVV10 single point in our DFT code, 5 runs (144 atoms): 32 to 69 s each on 16 vCPUs (AMD EPYC).", "r²SCAN+rVV10 relaxation in our DFT code, 10 runs (144 atoms): 79 to 214 s each on 16 vCPUs (AMD EPYC, Intel Xeon).", "HSE06 single point in our DFT code (144 atoms): 13 s on one H200.", "HSE06 relaxation in our DFT code, 6 runs (144 atoms): 260 to 548 s each on 16 vCPUs (AMD EPYC, Intel Xeon).", "HSE06 relaxation in our DFT code, 4 runs (144 atoms): 17 to 28 s each on one H200.", "HSE06 search for a lower electronic state in our DFT code (144 atoms): 39 s on one H100.", "r²SCAN+rVV10 search for a lower electronic state in our DFT code, 3 runs (144 atoms): 125 to 252 s each on 16 vCPUs (AMD EPYC, Intel Xeon).", "screened hybrid single point in our DFT code (144 atoms): 35 s on one H200.", "screened hybrid single point with a search for a lower electronic state in our DFT code (144 atoms): 35 s on one H200.", "rev-vdW-DF2 single point in our DFT code (144 atoms): 20 s on 16 vCPUs (AMD EPYC).", "rev-vdW-DF2 relaxation with a search for a lower electronic state in our DFT code, 3 runs (144 atoms): 126 to 328 s each on 16 vCPUs (AMD EPYC, Intel Xeon).", "r²SCAN+rVV10 spin–orbit single point in our DFT code (144 atoms): 10 s on one H100.", "r²SCAN+rVV10 spin–orbit single point with a search for a lower electronic state in our DFT code, 2 runs (144 atoms): 10 to 21 s each on one H200.", "HSE06 search for a lower electronic state in our DFT code, 2 runs (144 atoms): 506 to 887 s each on 32 vCPUs (Intel Xeon).", "screened hybrid single point with a search for a lower electronic state in our DFT code, 2 runs (144 atoms): 613 to 1,459 s each on 32 vCPUs (AMD EPYC).", "r²SCAN+rVV10 spin–orbit single point with a search for a lower electronic state in our DFT code (144 atoms): 77 s on 32 vCPUs (AMD EPYC)."]}